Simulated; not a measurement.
{"material": "amorphous SiO₂/largely crystalline HfO₂ with an oxide layer of 50% Al and 50% W", "family": "dipole layers between amorphous silica and largely crystalline hafnia", "design": {"dopant": "Al", "codopant": "W", "share": 50}, "added_cations_1e14_per_cm2": {"Al": 3.63, "W": 3.63}, "method": "Learned potentials made this structure. NEP89 quenched the two films, and PET-MAD relaxed them, and then, with every mass set to 25 u, melted the middle of the stack at 5000 K, held it at 3200 K for 4.5 ps, cooled it to 1400 K in 9 ps and then to 100 K, and relaxed it. r²SCAN at 500 eV (PAW, Γ point, dipole correction) then relaxed it for up to 12 steps, towards 0.12 eV/Å. Atoms tagged 0 stayed where the potentials put them, and those tagged 2 moved as one body. The undoped stacks' and crystalline oxides' values were calculated beforehand in the DFT code, with the same PAW files. A threshold shift is the vacuum step of a blank, which is the same stack with a layer of HfO₂, less this stack's.", "check_against_measurements": "This method missed its check: for six elements, differences between mean shifts were 0.32 V off, where 0.25 was allowed and predicting no change gives 0.44. That supports a large change's direction, and not its size. The other quantities are unchecked. Measured with Al alone, in other stacks: +40 mV for each 10¹⁴/cm² (Suarez-Segovia et al., IEEE Electron Device Letters), and +0.12 V for 0.56 nm of its oxide (Zheng et al., IEEE Transactions on Electron Devices, 2022). No measured shift was compared for W.", "limits": "There is no silicon channel, gate metal or fixed charge, and the layer was put at the interface by hand. The potentials have no explicit long-range electrostatics. PET-MAD's energies favour large dipoles more than r²SCAN's do, so it probably exaggerates differences between layers. The slab's free faces can set its gap. The melt's height is fixed by an assumed volume for each oxide, which the added thickness mostly repeats.", "note": "This is one small glass. Its step scatters from glass to glass by 0.6 to 1.2 V, depending on the layer, so only the mean of many is a prediction. A state's shares are as the DFT code divides it among the atoms, and another division would give other shares.", "zero_of_the_shifts": "The blank only adds HfO₂ to HfO₂, which should shift nothing, yet its vacuum step lies 0.26 ± 0.05 V from that of the stack with no layer, for an unknown cause. So the zero of these shifts is unsure by about that much, and those from the blank were mostly more negative than the measured ones.", "threshold_shift_of_all_cells_V": {"mean": 0.095, "standard_error": 0.073, "cells": 124, "mean_from_the_stack_with_no_layer": 0.362}, "r2SCAN": {"vacuum_step_hafnia_less_silica_eV": -2.844, "slab_gap_eV": 2.196, "highest_filled_state_shares": {"Si": 0.03, "O": 0.96, "Hf": 0.0, "Al": 0.01, "W": 0.0}, "lowest_empty_state_shares": {"Si": 0.0, "O": 0.38, "Hf": 0.05, "Al": 0.0, "W": 0.57}, "threshold_shift_V": 1.228, "largest_force_left_eV_per_angstrom": 0.086, "dopants": {"Al": {"effective_coordination_number": 3.81, "oxygen_bond_angstrom": 1.755, "share_of_its_oxygens_on_Si": 0.62, "share_of_its_oxygens_on_Hf": 0.19}, "W": {"effective_coordination_number": 4.95, "oxygen_bond_angstrom": 1.856, "share_of_its_oxygens_on_Si": 0.1, "share_of_its_oxygens_on_Hf": 0.67}}, "Si_O_Si_bridges": 40, "oxygens_on_one_Si": 16, "O_O_bonds": 0}, "structure_from_the_learned_potentials": {"cell_angstrom": [10.5, 10.5, 29.0], "elements": "Si O Si O O O O O O Si O O O O Si Si O Si O Si O O O O Si O Si Si O O Si O O Si Si Si O O O Si O Si O O O Si Si Si Si O O O O O O O O O O O Si Si O O Si O O Si O O O O Hf O O O O O O O O O O O Hf Hf Hf O Hf O O O O O Hf Hf O O Hf O Hf O O O Hf O O O O Hf Hf O O Hf O O O O Hf Hf O O Hf Hf O O Hf O O Hf O O O Hf Hf O O O Hf O Hf O Hf O O Al O O W O W O O O O O W O O Al O Al O O O O Al W O O", "tags": "11101010110010101110000110000110000010011010110111100110111000100001110011112122211211121222111221212222121122212221211121121112211112211221222211111111111111111111111111", "positions_angstrom": [[4.763, 9.689, 11.115], [2.04, 2.434, 10.223], [0.757, 6.427, 13.519], [9.895, 1.526, 5.959], [4.53, 4.812, 13.737], [2.95, 8.216, 5.237], [2.611, 8.797, 9.549], [3.954, 6.67, 8.662], [8.739, 3.521, 12.672], [0.689, 1.651, 15.329], [7.539, 0.433, 5.191], [5.524, 9.154, 5.162], [0.876, 6.612, 11.847], [8.316, 4.594, 7.603], [7.636, 9.694, 11.311], [4.426, 3.384, 8.485], [3.474, 2.261, 12.51], [7.198, 4.638, 8.783], [4.511, 2.955, 10.048], [0.412, 2.685, 6.502], [1.203, 8.597, 7.148], [1.874, 0.763, 8.127], [1.94, 2.366, 6.086], [7.055, 6.17, 9.341], [7.876, 6.55, 10.697], [10.326, 4.081, 5.937], [7.068, 9.426, 5.632], [8.041, 10.284, 8.232], [0.317, 2.795, 8.131], [6.146, 10.126, 11.805], [3.472, 2.052, 10.933], [9.375, 7.399, 7.183], [2.1, 6.208, 6.732], [9.219, 7.242, 5.565], [4.06, 9.236, 5.892], [2.875, 1.327, 6.937], [2.196, 2.171, 15.159], [3.12, 4.274, 8.157], [8.546, 5.795, 5.24], [7.512, 3.936, 11.693], [8.633, 10.316, 12.359], [1.636, 7.568, 5.959], [7.821, 8.073, 11.17], [5.764, 4.244, 8.132], [7.62, 3.696, 10.07], [5.547, 3.622, 13.723], [8.265, 1.59, 6.068], [3.966, 8.287, 8.882], [0.39, 6.617, 10.314], [6.156, 3.234, 12.269], [7.77, 10.25, 9.787], [0.289, 7.352, 5.032], [3.415, 0.221, 5.893], [9.393, 6.065, 10.291], [5.171, 8.772, 9.842], [9.588, 9.929, 7.896], [6.87, 3.916, 14.662], [3.852, 0.467, 10.695], [0.344, 0.526, 10.039], [7.849, 1.303, 7.646], [10.303, 8.498, 7.946], [2.657, 5.803, 8.206], [1.421, 5.939, 9.284], [7.112, 9.356, 7.264], [8.732, 4.411, 6.059], [4.313, 8.902, 7.443], [8.168, 8.371, 5.031], [1.034, 1.696, 9.177], [1.617, 9.419, 12.052], [0.128, 8.191, 9.597], [4.19, 2.051, 7.582], [7.878, 3.098, 5.566], [7.56, 4.944, 18.17], [9.8, 5.923, 14.027], [0.684, 5.986, 20.392], [9.619, 5.695, 18.521], [0.684, 4.353, 23.968], [5.794, 3.742, 18.004], [4.186, 4.353, 23.968], [0.686, 9.602, 23.969], [9.438, 1.944, 21.959], [3.95, 8.532, 20.07], [2.55, 0.825, 18.48], [7.686, 9.601, 23.968], [6.752, 2.305, 16.082], [4.14, 4.963, 18.262], [5.882, 7.483, 19.873], [4.187, 9.601, 23.968], [2.273, 7.42, 19.806], [5.937, 9.919, 22.149], [5.934, 1.946, 21.959], [9.437, 9.918, 22.148], [9.351, 0.583, 18.53], [8.092, 3.693, 16.702], [8.961, 4.194, 14.544], [2.435, 8.451, 23.539], [4.183, 7.161, 23.906], [10.277, 3.017, 15.288], [9.437, 3.202, 23.541], [0.088, 0.701, 14.177], [4.186, 5.786, 22.438], [7.688, 4.352, 23.969], [7.688, 7.16, 23.909], [4.188, 1.912, 23.915], [9.436, 7.259, 19.882], [2.436, 4.671, 22.15], [4.106, 6.087, 20.143], [3.201, 10.356, 14.234], [9.437, 4.666, 22.146], [5.936, 3.201, 23.542], [9.437, 8.451, 23.54], [7.609, 0.926, 20.327], [0.686, 7.16, 23.913], [4.188, 0.539, 22.443], [2.43, 7.197, 21.955], [0.636, 0.711, 16.684], [0.687, 1.911, 23.914], [4.036, 8.683, 12.165], [9.476, 2.133, 19.835], [7.548, 10.209, 18.604], [2.438, 1.949, 21.96], [10.22, 3.285, 18.228], [0.734, 10.224, 18.341], [2.436, 3.203, 23.543], [0.723, 0.893, 20.212], [0.516, 8.542, 19.877], [2.582, 2.25, 19.905], [5.938, 4.669, 22.15], [5.937, 7.194, 21.957], [6.022, 2.38, 19.709], [7.635, 6.083, 20.274], [0.775, 3.48, 20.405], [5.935, 6.284, 18.275], [7.688, 0.536, 22.441], [0.686, 5.788, 22.439], [4.314, 0.818, 20.145], [3.843, 5.381, 16.427], [7.686, 1.91, 23.911], [0.688, 0.539, 22.442], [4.473, 10.118, 17.041], [7.688, 5.786, 22.439], [9.44, 7.194, 21.957], [5.936, 8.452, 23.538], [2.437, 9.923, 22.151], [2.401, 8.859, 18.226], [8.974, 0.144, 14.012], [7.354, 5.571, 11.875], [1.092, 7.954, 14.046], [0.746, 4.618, 18.917], [5.759, 9.391, 19.052], [8.658, 8.129, 16.255], [2.33, 3.665, 18.396], [7.818, 3.43, 19.642], [5.052, 2.296, 14.678], [9.928, 8.506, 17.478], [7.915, 8.516, 19.678], [2.694, 8.836, 13.458], [8.935, 8.881, 14.68], [8.149, 6.423, 16.404], [3.435, 1.65, 14.133], [4.266, 3.363, 19.976], [3.464, 5.744, 14.739], [6.47, 1.328, 17.954], [1.864, 5.448, 14.1], [1.972, 6.025, 18.341], [3.583, 7.52, 14.377], [1.29, 9.59, 10.362], [3.919, 9.958, 18.645], [7.853, 1.082, 15.1], [7.307, 9.102, 16.843]]}, "structure_after_r2SCAN": {"cell_angstrom": [10.5, 10.5, 29.0], "elements": "Si O Si O O O O O O Si O O O O Si Si O Si O Si O O O O Si O Si Si O O Si O O Si Si Si O O O Si O Si O O O Si Si Si Si O O O O O O O O O O O Si Si O O Si O O Si O O O O Hf O O O O O O O O O O O Hf Hf Hf O Hf O O O O O Hf Hf O O Hf O Hf O O O Hf O O O O Hf Hf O O Hf O O O O Hf Hf O O Hf Hf O O Hf O O Hf O O O Hf Hf O O O Hf O Hf O Hf O O Al O O W O W O O O O O W O O Al O Al O O O O Al W O O", "tags": "11101010110010101110000110000110000010011010110111100110111000100001110011112122211211121222111221212222121122212221211121121112211112211221222211111111111111111111111111", "positions_angstrom": [[4.758, 9.712, 11.097], [2.038, 2.435, 10.197], [0.709, 6.624, 13.459], [9.895, 1.526, 5.959], [4.43, 4.974, 13.517], [2.95, 8.216, 5.237], [2.613, 8.803, 9.561], [3.954, 6.67, 8.662], [8.721, 3.598, 12.632], [0.665, 1.967, 15.134], [7.539, 0.433, 5.191], [5.524, 9.154, 5.162], [0.902, 6.782, 11.81], [8.316, 4.594, 7.603], [7.622, 9.741, 11.288], [4.426, 3.384, 8.485], [3.472, 2.352, 12.454], [7.193, 4.677, 8.758], [4.521, 2.978, 10.042], [0.412, 2.685, 6.502], [1.203, 8.597, 7.148], [1.874, 0.763, 8.127], [1.94, 2.366, 6.086], [7.077, 6.218, 9.319], [7.885, 6.606, 10.679], [10.326, 4.081, 5.937], [7.068, 9.426, 5.632], [8.041, 10.284, 8.232], [0.317, 2.795, 8.131], [6.134, 10.117, 11.822], [3.468, 2.078, 10.891], [9.375, 7.399, 7.183], [2.1, 6.208, 6.732], [9.219, 7.242, 5.565], [4.06, 9.236, 5.892], [2.875, 1.327, 6.937], [2.198, 2.421, 15.062], [3.12, 4.274, 8.157], [8.546, 5.795, 5.24], [7.499, 3.995, 11.641], [8.614, 10.506, 12.237], [1.636, 7.568, 5.959], [7.865, 8.123, 11.193], [5.764, 4.244, 8.132], [7.625, 3.741, 10.039], [5.468, 3.805, 13.576], [8.265, 1.59, 6.068], [3.963, 8.287, 8.877], [0.395, 6.664, 10.29], [6.135, 3.3, 12.196], [7.702, 10.256, 9.764], [0.289, 7.352, 5.032], [3.415, 0.221, 5.893], [9.406, 6.094, 10.324], [5.165, 8.767, 9.85], [9.588, 9.929, 7.896], [6.775, 4.191, 14.515], [3.873, 0.501, 10.676], [0.32, 0.538, 10.018], [7.849, 1.303, 7.646], [10.303, 8.498, 7.946], [2.657, 5.803, 8.206], [1.421, 5.952, 9.286], [7.112, 9.356, 7.264], [8.732, 4.411, 6.059], [4.313, 8.902, 7.443], [8.168, 8.371, 5.031], [1.022, 1.701, 9.162], [1.608, 9.564, 12.03], [0.124, 8.216, 9.587], [4.19, 2.051, 7.582], [7.878, 3.098, 5.566], [7.513, 5.275, 17.903], [9.718, 6.185, 13.92], [0.639, 6.321, 20.118], [9.586, 5.989, 18.266], [0.641, 4.709, 23.696], [5.793, 4.052, 17.802], [4.142, 4.71, 23.696], [0.642, 9.959, 23.697], [9.394, 2.3, 21.687], [3.904, 8.855, 19.809], [2.526, 1.126, 18.201], [7.642, 9.958, 23.696], [6.71, 2.571, 15.893], [4.12, 5.246, 18.063], [5.851, 7.806, 19.61], [4.143, 9.958, 23.696], [2.23, 7.737, 19.537], [5.893, 10.276, 21.877], [5.89, 2.302, 21.687], [9.393, 10.275, 21.876], [9.309, 0.868, 18.311], [8.068, 3.966, 16.504], [8.897, 4.442, 14.423], [2.391, 8.808, 23.267], [4.139, 7.518, 23.634], [10.282, 3.336, 15.151], [9.393, 3.558, 23.269], [0.091, 1.045, 13.95], [4.143, 6.143, 22.166], [7.644, 4.709, 23.697], [7.645, 7.517, 23.637], [4.144, 2.268, 23.643], [9.405, 7.607, 19.581], [2.392, 5.027, 21.878], [4.075, 6.419, 19.927], [3.177, 10.517, 14.216], [9.393, 5.022, 21.874], [5.893, 3.558, 23.27], [9.393, 8.807, 23.268], [7.564, 1.255, 20.069], [0.642, 7.516, 23.64], [4.144, 0.896, 22.171], [2.386, 7.554, 21.683], [0.547, 0.972, 16.452], [0.643, 2.268, 23.642], [3.995, 8.754, 12.162], [9.418, 2.455, 19.57], [7.504, 10.514, 18.348], [2.394, 2.306, 21.688], [10.202, 3.562, 17.978], [0.699, 10.532, 18.106], [2.392, 3.56, 23.271], [0.702, 1.241, 19.944], [0.489, 8.873, 19.656], [2.537, 2.552, 19.63], [5.894, 5.026, 21.878], [5.893, 7.551, 21.685], [5.995, 2.709, 19.469], [7.595, 6.422, 19.994], [0.714, 3.83, 20.171], [5.866, 6.609, 18.023], [7.644, 0.893, 22.169], [0.642, 6.145, 22.167], [4.262, 1.146, 19.892], [3.845, 5.504, 16.221], [7.642, 2.267, 23.639], [0.644, 0.895, 22.17], [4.434, 10.365, 16.781], [7.645, 6.142, 22.167], [9.396, 7.551, 21.685], [5.892, 8.808, 23.266], [2.394, 10.279, 21.879], [2.359, 9.16, 17.963], [8.985, 0.461, 13.838], [7.334, 5.627, 11.849], [1.043, 8.135, 14.028], [0.705, 4.917, 18.658], [5.715, 9.722, 18.829], [8.624, 8.386, 16.04], [2.278, 3.951, 18.145], [7.794, 3.752, 19.402], [5.016, 2.503, 14.59], [9.854, 8.732, 17.325], [7.863, 8.853, 19.465], [2.663, 8.994, 13.434], [8.968, 9.19, 14.515], [8.058, 6.687, 16.187], [3.417, 1.793, 14.074], [4.219, 3.68, 19.723], [3.401, 5.885, 14.573], [6.389, 1.613, 17.744], [1.769, 5.605, 14.053], [1.956, 6.326, 18.096], [3.526, 7.662, 14.356], [1.285, 9.62, 10.324], [3.884, 10.258, 18.388], [7.872, 1.376, 14.95], [7.279, 9.37, 16.626]]}, "run_times": ["melt and quench of 2 cells with the learned potential PET-MAD, 64 runs (170 atoms): 2,884 to 5,459 s each on 4 vCPUs (AMD EPYC).", "r²SCAN relaxation, 127 runs (170 atoms): 126 to 1,342 s each on 16 vCPUs (AMD EPYC, Intel Xeon).", "HSE06 single point, 4 runs (170 atoms): 478 to 1,537 s each on 16 vCPUs (AMD EPYC, Intel Xeon)."]}